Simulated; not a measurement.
{"material": "amorphous Si₅₁B₂₇Na₂₂ oxide", "nominal_atomic_percent": {"B": 10.65, "Na": 8.68, "O": 60.55, "Si": 20.12}, "how_its_cells_were_made": "The learned potential PET-MAD-S 1.6 cooled 6 melts of about 100 atoms (starting temperature 3900 to 4500 K) at 110 to 120 K/ps, with its pressure corrected to DFT's, to 45% of their starting temperature, and then to 300 K in a few ps. VASP, in r²SCAN+rVV10 without spin, then relaxed each glass's atoms and volume at 0 K. Springs kept the hot anions from pairing. So fast a quench leaves more disorder than a real glass has, and the composition may really crystallise or unmix.", "cell": "Number 6 of 6. One cell's values scatter about the glass's.", "atoms_in_the_cell": {"B": 11, "Na": 9, "O": 61, "Si": 20}, "structure": {"method": "A learned potential's quench, last relaxed in r²SCAN+rVV10 by our DFT code.", "cubic_cell_side_angstrom": 11.084, "positions_angstrom": {"B": [[9.59, 10.91, 8.48], [8.55, 6.37, 7.87], [9.7, 2.58, 2.39], [9.7, 2.67, 10.94], [3.78, 4.33, 7.41], [8.71, 4.26, 9.05], [1.8, 5.17, 2.99], [4.26, 5.13, 2.44], [0.6, 1.49, 3.8], [8.2, 6.93, 0.43], [8.29, 7.36, 5.76]], "Na": [[5.25, 6.21, 6.03], [1.61, 8.85, 0.69], [6.93, 5.83, 3.28], [1.19, 5.69, 6.53], [7.72, 10.49, 10.19], [10.66, 8.62, 7.24], [3.37, 0.3, 10.36], [1.43, 3.08, 1.16], [10.77, 10.83, 1.74]], "O": [[5.68, 8.7, 2.25], [5.17, 4.06, 7.44], [8.77, 1.47, 2.42], [2.38, 1.3, 7.62], [3.66, 0.91, 5.36], [3.03, 3.7, 8.44], [7.24, 6.84, 5.2], [9.79, 6.34, 3.44], [4.5, 10.94, 7.77], [3.96, 10.43, 3.27], [2.45, 9.99, 6.46], [7.05, 10.07, 4.02], [1.54, 0.48, 3.67], [5.67, 2.14, 9.24], [10.74, 4.56, 5.26], [3.12, 8.11, 2.52], [1.57, 7.67, 7.21], [7.35, 6.97, 8.16], [5.17, 3.99, 2.64], [6.11, 9.15, 9.06], [9.15, 6.67, 6.69], [4.6, 2.25, 0.64], [9.27, 9.66, 8.68], [10.92, 8.62, 2.24], [4.45, 6.05, 3.57], [10.07, 1.34, 10.79], [6.42, 9.7, 6.51], [6.08, 4.19, 10.77], [8.58, 0.82, 8.3], [7.83, 7.9, 10.59], [9.41, 3.43, 9.85], [0.66, 3.33, 7.29], [9.33, 2.61, 6.44], [8.73, 8.71, 5.63], [1.23, 2.25, 9.71], [3.41, 7.91, 5.16], [11.05, 1.9, 2.67], [6.78, 2.03, 6.83], [3.48, 1.93, 2.96], [7.54, 3.88, 8.46], [3.82, 9.8, 0.63], [2.86, 4.66, 2.32], [9.18, 5.51, 8.76], [0.59, 4.59, 2.77], [4.57, 5.8, 1.19], [6.1, 1.55, 2.68], [9.34, 3.61, 3.34], [10.91, 0.34, 8.52], [4.27, 8.34, 7.45], [3.3, 5.12, 6.5], [9.78, 3.23, 1.08], [1.85, 6.24, 3.85], [9.48, 6.84, 0.87], [5.56, 6.69, 10.04], [7.15, 1.77, 0.29], [7.23, 6.07, 0.91], [8.25, 8.24, 2.56], [1.14, 10.94, 10.9], [0.41, 2.0, 5.05], [7.39, 10.56, 1.5], [8.44, 0.23, 5.77]], "Si": [[4.16, 9.31, 2.07], [7.1, 9.35, 2.59], [4.83, 2.47, 2.28], [0.34, 0.84, 9.98], [8.29, 1.43, 6.83], [7.66, 9.92, 5.5], [6.26, 3.03, 7.99], [10.33, 4.83, 3.68], [10.79, 3.1, 5.99], [5.79, 5.69, 0.21], [2.82, 8.39, 6.62], [6.7, 7.68, 9.45], [1.81, 2.68, 8.24], [3.25, 0.26, 6.78], [3.23, 7.12, 3.79], [3.16, 0.6, 3.84], [9.76, 7.58, 2.32], [7.37, 1.09, 1.78], [5.88, 2.61, 10.77], [5.33, 9.53, 7.67]]}}, "density": {"method": "The volume that VASP's r²SCAN+rVV10 gave after the learned potential's quench.", "known_error": "It was 4% from the measured density (root mean square) in 45 oxide glasses and dense films.", "g_per_cm3": 2.27}, "thermal_conductivity": {"method": "Calculated by the harmonic theory of Allen and Feldman, in r²SCAN+rVV10 without spin, by our plane-wave PAW DFT code. That relaxed the cell's atoms again at its volume, to 0.003 eV/Å, and found its force constants by perturbation theory, at 500 eV and Γ. They were interpolated to 4×4×4 wavevectors, with the long-ranged forces of the Born charges. A mode's diffusivity sums its couplings to the others by the heat flux, and we gave that sum's delta function a Gaussian's standard deviation of 1.5 meV, which is four spacings of the lower half of the modes. The modes have Bose–Einstein statistics, and the structure is frozen at every temperature. Anharmonicity, the long free paths of sound waves, any electrons' heat and a film's interfaces are left out.", "known_error": "It usually reads low, and it failed its check on films. For about 55 bulk oxide glasses at room temperature, it gave a median 0.8 of the measured value, and 0.65 to 1.1 for eight in ten. About a quarter of those were measured as diffusivities, which we multiplied by our own heat capacities. For 19 oxide and nitride films the median was 0.8 too, but that range was 0.5 to 1.6, and it predicted the changes between one laboratory's films no better than assuming none. In–Zn and In–Ga–Zn oxides read 0.45 to 0.75, and no oxide of Hf or Zr could be checked. Other temperatures are nearly unchecked, and the cold values can be much lower still, as Si₃N₄'s was at 100 K.", "at_300_k_w_per_m_k": 0.771, "along_x_y_and_z_at_300_k_w_per_m_k": [0.793, 0.827, 0.693], "by_temperature_w_per_m_k": {"100 K": 0.41, "150 K": 0.546, "200 K": 0.643, "250 K": 0.715, "300 K": 0.771, "400 K": 0.851, "500 K": 0.903, "600 K": 0.939}}, "dielectric_response": {"method": "Perturbation theory in r²SCAN+rVV10 by our DFT code, on a shifted 2×2×2 mesh, with the ions' part from the harmonic modes at Γ. One soft mode can dominate that part in a cell.", "known_error": "These weren't themselves checked against measurements. In 356 oxide cells both constants were a median 2% above those of a method in VASP, whose static constant erred by about 25% against measured oxides. That one was 1.6 to 1.8 times too high for five of nine films with much La or Zr, and only 0.4 to 0.6 of the four highest measured constants, those of Nb₂O₅, SrTa₂O₆, LaLuO₃ and a bismuth borate.", "electronic_dielectric_constant": 2.21, "static_dielectric_constant": 5.42, "mean_born_charges_e": {"B": 2.18, "Na": 1.09, "O": -1.58, "Si": 3.13}}, "run_times": ["r²SCAN+rVV10 relaxation, perturbation theory with a field and Allen–Feldman sums in our DFT code (101 atoms): 390 s on 16 vCPUs (AMD EPYC)."]}